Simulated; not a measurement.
{"formula": "Fr2AlTe3O12", "space_group": "R-3m", "property": "electric field gradients and quadrupole couplings", "method": {"name": "r²SCAN", "program": "dft", "known_error": "In our tests on 74 crystals, none a known magnet or with a U, 83 quadrupole couplings lay typically 10% from the measured ones, but small ones can be far off, and in four salts with nearly degenerate d orbitals Fe's Mössbauer splittings were mostly 1.6 to 3 times too large."}, "notes": ["The gradients are for atoms at rest. Vzz is the tensor's principal value of largest size. A coupling is the size of eQVzz/h, for the isotope's tabulated quadrupole moment Q (Stone, IAEA, INDC(NDS)-0833, 2021). A site's number counts its element's sites in the structure's order.", "Spin–orbit coupling is left out, which can move the gradients at and beside Te. In our tests it moved some heavy elements' by next to nothing, and Bi's in Bi₂Se₃ by over half.", "We haven't compared a gradient at Fr with measurement, so the known error doesn't cover it.", "The gradients are those of the magnetic state, whose order, uneven filling of the orbitals or slight distortion can give a site a gradient or an asymmetry that the structure's symmetry forbids. Where it makes a site's atoms differ, the largest is given. An NQR line leaves out the hyperfine field of that order, which would split it.", "The remaining notes are on the crystal's structure and ground state.", "Nearly all the compounds of Fr from which the hull is built are copies of like elements' compounds, so a missing competing phase is likelier than usual.", "Without a U, r²SCAN can turn an insulating oxide or halide with moments into a metal.", "r²SCAN can give a metal moments that are too large, or that the real one lacks, and can choose the wrong order."], "caution": "Some of these results are doubtful; see the notes after them.", "values": {"sites": {"Fr": {"Vzz_1e21_V_per_m2": 2.52, "asymmetry": 0.0}, "Al": {"Vzz_1e21_V_per_m2": -0.46, "asymmetry": 0.0, "Vzz_axis": "along c", "isotope": "27Al", "quadrupole_coupling_size_MHz": 1.63, "highest_NQR_line_MHz": 0.489}, "Te": {"Vzz_1e21_V_per_m2": -20.2, "asymmetry": 0.23}, "O1": {"Vzz_1e21_V_per_m2": 13.1, "asymmetry": 0.31, "isotope": "17O", "quadrupole_coupling_size_MHz": 8.08, "highest_NQR_line_MHz": 2.38}, "O2": {"Vzz_1e21_V_per_m2": 14.2, "asymmetry": 0.44, "isotope": "17O", "quadrupole_coupling_size_MHz": 8.79, "highest_NQR_line_MHz": 2.55}}}, "structure": {"cell": {"a": 7.24, "c": 17.149}, "sites": [["Fr", "6c", 0, 0, 0.3714], ["Al", "3a", 0, 0, 0], ["Te", "9d", 0.5, 0, 0.5], ["O", "18h", 0.1262, 0.8738, 0.9384], ["O", "18h", 0.1298, 0.8702, 0.1929]], "relaxed_in": "r²SCAN", "starting_structure": "a guess, made by putting other elements into another crystal's structure, with its cell estimated from like compounds, by learned potentials and a fit to DFT's volumes"}, "ground_state": {"method": "r²SCAN", "program": "dft", "energy_above_hull_meV_per_atom": 16, "magnetic_order": "ferromagnetic"}, "notes_on_the_results": {"notes": ["By Löwdin's projections, Al's p orbital along the axis of Vzz holds 0.44 electrons, and the two across it 0.44 each on average. These counts move charge from anions to cations, so they compare only between sites with like neighbours, and to about 0.03 electron. In our tests an imbalance of under 0.2 electron followed the gradient poorly.", "At Fr, Te, O1 and O2, a coarser mesh of k-points may change the gradient by up to a quarter, or by 0.04 × 10²¹ V/m² where it is small.", "The remaining notes are on the crystal's structure and ground state.", "The ground state's Fermi level lies about 0.2 eV below a gap of about 1.7 eV, with 1 hole between them for every 18 atoms."]}, "run_times": {"this_property": ["r²SCAN single point with electric field gradients, 2 runs (18 atoms, spin-polarised): 27 s (7×7×7 k-mesh) and 58 s (9×9×9 k-mesh) on 16 vCPUs (Intel Xeon).", "r²SCAN single point (18 atoms, 7×7×7 k-mesh, spin-polarised): 50 s on 16 vCPUs (Intel Xeon).", "Together these used 36 vCPU-minutes."]}}